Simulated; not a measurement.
{"formula": "C15H13N3", "space_group": "P-1", "property": "Bader charges", "method": {"name": "r²SCAN+rVV10, with Bader's analysis of the density", "program": "our DFT code", "known_error": "In our tests on over 100 crystals, our DFT code's and VASP's mean charges of an element differed by 0.01 e in the median, and by about 0.3 e at most, in perchlorates, where our DFT code's match a calculation with all the electrons."}, "notes": ["Sites are numbered by element in the order of the structure's list, and are given only where an element's atoms differ by 0.05 e or more.", "A Bader charge is not an oxidation state: in a salt it's usually smaller, and in an alloy it also counts how the atoms share the space.", "Our own script averages the atoms' charges, and gives any maximum of the density on a bond between two like atoms of a non-metal or metalloid to those atoms.", "The remaining notes are on the crystal's structure and ground state.", "In a crystal of molecules, the gap in r²SCAN+rVV10 was typically 35 to 45% narrower than by G₀W₀ in our tests."], "structure": {"cell": {"a": 7.467, "b": 8.199, "c": 11.261, "alpha": 76.02, "beta": 77.9, "gamma": 60.39}, "sites": [["C", "2i", 0.0048, 0.2967, 0.2539], ["C", "2i", 0.0365, 0.6286, 0.6373], ["C", "2i", 0.0783, 0.5912, 0.8543], ["C", "2i", 0.1522, 0.8153, 0.2421], ["C", "2i", 0.1689, 0.4353, 0.6352], ["C", "2i", 0.1649, 0.0711, 0.4072], ["C", "2i", 0.1911, 0.9707, 0.2047], ["C", "2i", 0.2046, 0.6984, 0.1561], ["C", "2i", 0.2109, 0.3992, 0.8505], ["C", "2i", 0.2559, 0.3234, 0.7424], ["C", "2i", 0.291, 0.7411, 0.0386], ["C", "2i", 0.3011, 0.887, 0.4702], ["C", "2i", 0.3208, 0.9008, 0.0113], ["C", "2i", 0.3535, 0.8635, 0.5822], ["C", "2i", 0.4929, 0.6787, 0.6514], ["H", "2i", 0.039, 0.6499, 0.9379], ["H", "2i", 0.0798, 0.7899, 0.3341], ["H", "2i", 0.1743, 0.5774, 0.1804], ["H", "2i", 0.1983, 0.3743, 0.5536], ["H", "2i", 0.2768, 0.3056, 0.9333], ["H", "2i", 0.2903, 0.9889, 0.6255], ["H", "2i", 0.3336, 0.6533, 0.9691], ["H", "2i", 0.3595, 0.1728, 0.7433], ["H", "2i", 0.3637, 0.7659, 0.4232], ["H", "2i", 0.3895, 0.9387, 0.921], ["H", "2i", 0.4134, 0.6452, 0.7398], ["H", "2i", 0.373, 0.3164, 0.328], ["H", "2i", 0.451, 0.4382, 0.3995], ["N", "2i", 0.0667, 0.2294, 0.4548], ["N", "2i", 0.1311, 0.1029, 0.2848], ["N", "2i", 0.2731, 0.0144, 0.0926]], "relaxed_in": "r²SCAN+rVV10", "starting_structure": "a measured one from the Crystallography Open Database"}, "values": {"mean_charges_e": {"C": 0.2, "H": 0.06, "N": -1.29}, "charges_of_unlike_sites_e": {"C1": 0.34, "C2": 0.45, "C3": -0.02, "C4": -0.02, "C5": -0.04, "C6": 1.02, "C7": 0.96, "C8": -0.03, "C9": -0.05, "C10": -0.04, "C11": -0.04, "C12": -0.02, "C13": 0.56, "C14": -0.02, "C15": -0.01, "H1": 0.08, "H2": 0.13, "H3": 0.08, "H4": 0.1, "H5": 0.07, "H6": 0.06, "H7": 0.06, "H8": 0.03, "H9": 0.06, "H10": 0.07, "H11": 0.04, "H12": 0.03, "H13": 0.02, "N1": -1.25, "N2": -1.34, "N3": -1.29}, "mean_basin_volumes_Å3": {"C": 10.4, "H": 6.4, "N": 14.1}}, "ground_state": {"method": "r²SCAN+rVV10", "program": "our DFT code", "energy_above_hull_meV_per_atom": 193, "magnetic_order": "none"}, "notes_on_the_results": {"notes": ["The basins leave out 2% of the cell, where the density is under 0.001 electrons per bohr³.", "The remaining notes are on the crystal's structure and ground state.", "Its volume ends 6% smaller than in the measured structure from which it began. The calculation leaves out thermal and zero-point expansion."]}, "run_times": {"this_property": ["Our DFT code, r²SCAN+rVV10 single point with Bader charges (62 atoms, 75 k-points): 19 s on 16 vCPUs (AMD EPYC)."]}}